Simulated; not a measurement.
{"formula": "Sr2CoWO6", "space_group": "C2/m", "property": "effective masses", "method": {"name": "r²SCAN+U without spin–orbit coupling or phonons, as the bare bands' conductivity masses, averaged over each edge's carriers at 300 K", "program": "The DFT code and BoltzTraP2 26.3.1"}, "notes": ["A carrier's mass is the harmonic mean over directions.", "The distance to the next band is the least at one k-point, among the states within 0.1 eV of the edge.", "Spin–orbit coupling on its heavy atoms can change the masses markedly.", "The moments are held in their order, which a real crystal may have lost at 300 K. Another order, even of nearly the same energy, can halve or double a heavy mass.", "Values are capped at 50 mₑ. A heavier mass is only rough, and the interpolation's noise can make it far too light.", "These masses can depend strongly on the U, and with the same U two codes differed by a quarter in one of our tests. Real carriers in such a crystal may hop as small polarons, which are left out.", "The remaining notes are on the crystal's structure and ground state.", "A measured crystal that otherwise matches it is reported with a distortion to a lower symmetry, which the calculated one lacks.", "In our tests on oxides, the gap in r²SCAN with a U missed measured ones by 0.5 eV on average, and was about as often too wide as too narrow.", "r²SCAN+U can choose the wrong magnetic order, or give one to a crystal that really has none.", "With a U, an order of the d orbitals can distort a crystal far more than it really does."], "caution": "Some of these results are doubtful; see the notes after them.", "values": {"electron_mass_mₑ": 1.9, "electron_masses_by_direction_mₑ": {"along b": 0.98, "at 19° from the normal to the ab plane": 1.9, "at 19° from a": "over 50"}, "electron_density_of_states_mass_mₑ": 3.1, "effective_density_of_conduction_states_at_300_K_per_cm3": 1.4e+20, "distance_to_the_next_conduction_band_of_its_spin_eV": 0.47, "hole_mass_mₑ": 4.9, "hole_masses_by_direction_mₑ": {"at 27° from the normal to the ab plane": 3.1, "along b": 4.1, "at 7° from [10−1]": 22}, "hole_density_of_states_mass_mₑ": 8.2, "effective_density_of_valence_states_at_300_K_per_cm3": 5.8e+20, "distance_to_the_next_valence_band_of_its_spin_eV": 0.05}, "structure": {"cell": {"a": 9.717, "b": 5.596, "c": 5.647, "beta": 125.52}, "sites": [["Sr", "4i", 0.2512, 0, 0.7556], ["Co", "2a", 0, 0, 0], ["W", "2d", 0, 0.5, 0.5], ["O", "4i", 0.2608, 0, 0.3175], ["O", "8j", 0.03, 0.2595, 0.7683]], "relaxed_in": "r²SCAN+U (U = 2.3 eV on Co and 3 eV on W)", "starting_structure": "a calculated one from the Materials Project"}, "ground_state": {"method": "r²SCAN+U", "program": "dft", "energy_above_hull_meV_per_atom": 0, "magnetic_order": "antiferromagnetic"}, "notes_on_the_results": {"notes": ["Electrons: 0.98 mₑ along b, 1.88 at 19° from the normal to the ab plane and 270 at 19° from a, with a harmonic mean of 1.93. Their density-of-states mass, with all bands and valleys, is 3.11 mₑ. At the edge's own wavevector, the next band of its spin lies 0.55 eV higher. Among the states within 0.1 eV of the edge, that vertical distance falls to about 0.47 eV.", "The magnetic cell is twice as large as the crystal's primitive cell. That folds the bands, so the next band can be the same one, brought from another wavevector.", "The remaining notes are on the crystal's structure and ground state.", "The crystal's relaxation began in space group Fm-3m with 10 atoms in the primitive cell, and didn't keep that symmetry."], "on_the_method": {"known_error": "We have no test on magnets or on bands as narrow as its holes', whose masses depend strongly on the functional and the U, and whose real carriers often hop as small polarons."}}, "run_times": {"this_property": ["r²SCAN+U single point with band energies, 6 runs (20 atoms, 192 k-points, spin-polarised): from 24 s (bands at 1 k-point) to 1.9 min (bands at 320 k-points) on 16 vCPUs, summing to 6.0 min.", "BoltzTraP2, band interpolation and Boltzmann transport (20 atoms, 8 bands, 563 irreducible k-points): 7 s on 4 vCPUs (AMD EPYC).", "Together these used 97 vCPU-minutes."]}}